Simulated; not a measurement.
{"formula": "Ca2MnRuO6", "space_group": "P2_1/c", "property": "relaxed structure and formation energy", "method": {"name": "r²SCAN+U (U = 1.7 eV on Mn)", "program": "dft", "known_error": "On oxides and halides with a U in our tests, it missed measured formation enthalpies by 0.03 eV per atom and volumes by 1% on average. Its competing phases and elements may have used any of our builds. Put on one zero, their energies agreed within 0.13 meV per atom in nine of ten, but about one magnetic run in fifty ended in another state."}, "notes": ["A learned potential took the relaxation's first steps, and DFT finished it. No distortion of lower symmetry was looked for, except any that an order of spins or orbitals brings, so the crystal may be unstable against one.", "The hull is built from a list of measured and predicted phases of these elements, in the same method. Most of those were relaxed by a learned potential and then loosely by DFT, which in a few left the potential's cell as it was.", "The energies of the metals with a U, and of O₂, F₂ and Cl₂, each have a shift that is fitted to measured formation enthalpies.", "The states at the Fermi level are averaged over about 0.1 eV.", "A label such as O1 counts that element's sites, in the structure's order.", "The formation energy is relative to fcc Ca, Mn's fitted energy, hcp Ru and O₂'s fitted energy.", "Our list of phases has no other structure of this formula, so none was compared.", "The relaxed crystal is itself among the listed phases, one from the Materials Project.", "The calculation leaves out spin–orbit coupling, which is strong on Ru, and can change or remove the moments, and with them the order and any gap.", "r²SCAN+U can choose the wrong magnetic order, or give one to a crystal that really has none."], "caution": "Some of these results are doubtful; see the notes after them.", "values": {"formation_energy_eV_per_atom": -2.373, "energy_above_hull_meV_per_atom": 0, "band_gap_eV": 0.0, "states_at_fermi_level_per_eV_per_atom": 0.12, "unenhanced_sommerfeld_coefficient_mJ_per_K2_per_mol_of_atoms": 0.29, "density_g_per_cm3": 4.96, "volume_Å3_per_atom": 11.11, "magnetic_order": "ferrimagnetic", "kind_of_order_is_decided_in_this_method": true, "net_moment_μB_per_formula_unit": 1.0, "dimensions_of_bonding": 3, "is_polar": false, "nearest_neighbours_Å": {"Mn–O": 1.92, "Ru–O": 1.96, "Ca–O": 2.31}, "neighbours": {"Ca": "8 O at 2.31 to 2.66 Å [1 more O at 3.12 Å]", "Mn": "6 O (2 at 1.92 and 4 at 2.01 Å) [MnO₆ octahedron]", "Ru": "6 O (4 at 1.96 and 2 at 1.97 Å) [RuO₆ octahedron]", "O1": "1 Mn at 1.92 Å, 1 Ru at 1.97 Å (Mn–O–Ru 151°) and 2 Ca at 2.31 and 2.39 Å", "O2": "1 Ru at 1.96 Å, 1 Mn at 2.01 Å (Ru–O–Mn 151°) and 3 Ca (1 at 2.33, 1 at 2.53 and 1 at 2.66 Å)", "O3": "1 Ru at 1.96 Å, 1 Mn at 2.01 Å (Ru–O–Mn 151°) and 3 Ca (1 at 2.34, 1 at 2.53 and 1 at 2.64 Å)"}, "shortest_distances_of_other_pairs_Å": {"Ca–Ru": 3.1, "Ca–Mn": 3.1, "Ca–Ca": 3.75, "Mn–Ru": 3.76}, "lowest_mixture_of_other_formulas": [{"formula": "Ca4Ru2O9", "space_group": "P2_1/c", "share_of_atoms": 0.3, "formation_energy_eV_per_atom": -2.449, "structure_is_by_analogy": true}, {"formula": "CaRuO3", "space_group": "Pnma", "share_of_atoms": 0.3, "formation_energy_eV_per_atom": -2.164, "structure_is_from": "the Materials Project"}, {"formula": "Ca2Mn3O8", "space_group": "C2/m", "share_of_atoms": 0.26, "formation_energy_eV_per_atom": -2.432, "structure_is_from": "the Materials Project"}, {"formula": "CaMn2O4", "space_group": "Pbcm", "share_of_atoms": 0.14, "formation_energy_eV_per_atom": -2.469}], "energy_above_that_mixture_meV_per_atom": -11}, "structure": {"cell": {"a": 5.358, "b": 5.511, "c": 9.216, "beta": 125.27}, "sites": [["Ca", "4e", 0.2623, 0.0531, 0.75], ["Mn", "2a", 0, 0, 0], ["Ru", "2d", 0.5, 0, 0.5], ["O", "4e", 0.1585, 0.0251, 0.2469], ["O", "4e", 0.254, 0.7038, 0.0467], ["O", "4e", 0.3455, 0.2088, 0.0464]], "relaxed_in": "r²SCAN+U (U = 1.7 eV on Mn)", "before_relaxation": {"source": "a calculated one from the Materials Project", "space_group": "P2_1/c", "cell": {"a": 5.514, "b": 5.674, "c": 9.279, "beta": 125.69}, "sites": [["Ca", "4e", 0.2617, 0.0555, 0.7505], ["Mn", "2a", 0, 0, 0], ["Ru", "2d", 0.5, 0, 0.5], ["O", "4e", 0.1519, 0.0299, 0.2467], ["O", "4e", 0.2584, 0.6949, 0.0477], ["O", "4e", 0.356, 0.2128, 0.0481]]}}, "notes_on_the_results": {"notes": ["Through its 8 O, Ca shares faces with 1 Mn and 1 Ru, edges with 4 Ca, 2 Mn and 2 Ru, and corners with 6 Ca, 1 Mn and 1 Ru. Through its 6 O, Mn shares faces with 2 Ca, edges with 4 Ca, and corners with 2 Ca and 6 Ru. Through its 6 O, Ru shares faces with 2 Ca, edges with 4 Ca, and corners with 2 Ca and 6 Mn.", "Occupations of the d shells' natural orbitals, out of 1 for each spin, with U = 1.7 eV on Mn: Mn, majority 0.99 × 3, 0.79, 0.56 and minority 0.24, 0.20, 0.11, 0.10, 0.09.", "The electrons with a U may settle in several states, and this is the lowest that a search found in this cell.", "Its electrons could fill whole bands, but these overlap the next by at least 1.29 eV.", "The crystal comes out as a metal with its U, which suits insulators: a U favours moments, and an order of charges or orbitals that would open a gap can be missed."]}, "run_times": {"relaxation_and_ground_state": ["r²SCAN+U single point, 4 runs (20 atoms, spin-polarised): from 12 s (24 k-points, light settings) to 38 s (48 k-points) on 4 vCPUs (AMD EPYC), summing to 83 s.", "r²SCAN+U single point, 25 runs (spin-polarised): from 8 s (20 atoms, 60 k-points, light settings) to 40 s (20 atoms, 420 k-points) on 16 vCPUs (AMD EPYC), summing to 7.5 min.", "r²SCAN+U search for the lowest filling of the orbitals, 2 runs (20 atoms, 12 k-points, spin-polarised, light settings): 14 to 31 s each on 4 vCPUs (AMD EPYC).", "r²SCAN+U relaxation, 4 runs (spin-polarised): from 45 s (20 atoms, 200 k-points, 7 steps) to 78 s (40 atoms, 50 k-points, 7 steps) on 16 vCPUs (AMD EPYC), summing to 4.0 min.", "r²SCAN+U single point with band energies, 2 runs (20 atoms, 420 k-points, spin-polarised): 36 s (bands at 10 k-points) and 60 s (bands at 260 k-points) on 16 vCPUs (AMD EPYC).", "Together these used 3.6 vCPU-hours."]}}